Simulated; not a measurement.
{"formula": "Gd2CdSe4", "space_group": "Fd-3m", "property": "magnetic ordering temperature, exchange couplings and magnons", "method": {"name": "r²SCAN+rVV10 fit to collinear orders' energies, with a classical Monte Carlo", "program": "The DFT code and UppASD 6.0.2", "known_error": "Our tests had too few crystals with such spins to give its error."}, "notes": ["These values belong to the calculated collinear order, which may well not be the real one, and another order would have others.", "The couplings are from the energies of collinear orders, with the relaxed crystal held. 10 runs were made, in cells of up to 28 atoms. The k-meshes have 16 to 27 points.", "The Curie–Weiss temperature is much rougher than an ordering temperature, and can have the wrong sign where couplings compete.", "A coupling's neighbours are the number of such pairs that an atom of its first site has, on average.", "With the same couplings, quantum spins S would have mean-field and Curie–Weiss temperatures (S + 1)/S times as large as these classical ones.", "The model leaves out the spins' dipolar energy, which matters where they order at a few kelvin.", "The remaining notes are on the crystal's structure and ground state.", "r²SCAN+rVV10 can choose the wrong magnetic order, or give one to a crystal that really has none."], "caution": "Some of these results are doubtful; see the notes after them.", "structure": {"origin_choice": 2, "cell": {"a": 11.763}, "sites": [["Gd", "16c", 0, 0, 0], ["Cd", "8b", 0.375, 0.375, 0.375], ["Se", "32e", 0.2444, 0.2444, 0.2444]], "relaxed_in": "r²SCAN+rVV10", "starting_structure": "a calculated one, made by putting other elements into a structure from the Materials Project or the Crystallography Open Database and relaxing it with the learned potential PET-OMat"}, "values": {"neel_temperature_K": 0.74, "mean_field_temperature_K": 4.5, "curie_weiss_temperature_K": -14, "model_keeps_the_order": true, "magnon_bandwidth_meV": 0.62, "mean_spins_with_what_they_induce_μB": {"Gd": 7.0}, "chief_couplings": [{"pair": "Gd–Gd", "distance_Å": 4.16, "neighbours": 6, "spins": "67% opposed", "J_meV": -0.54}, {"pair": "Gd–Gd", "distance_Å": 7.2, "neighbours": 12, "spins": "67% opposed", "J_meV": -0.02}]}, "ground_state": {"method": "r²SCAN+rVV10", "program": "dft", "energy_above_hull_meV_per_atom": 36, "magnetic_order": "antiferromagnetic"}, "notes_on_the_results": {"notes": ["They are fitted to E = −Σ J e·e over pairs of unit vectors, so a positive J favours parallel spins. There are 4 couplings, out to 8.3 Å, which take in those of longer bonds. Of the couplings, 2 are too small to tell from none, and taken as none. The fit misses the energies by 0.05 meV per spin, where those energies span 2.4 meV per spin. So large a misfit could hide weak couplings that matter, so the results are rough.", "All of one atom's couplings add up to: Gd +1.16 meV. In such a sum each counts as positive where it favours this order. In the model, parallel spins lie 2.3 meV per spin above this order, with the structure held.", "In the model this order is stable against every small turn, so no spiral, canting or other order lies lower.", "Couplings that oppose this order cancel 50% of those that favour it. The Monte Carlo's figure is sensitive to errors in that share.", "The magnons are from linear spin-wave theory without anisotropy, and a softer mode lies below the long waves, so no speed is given for them.", "The remaining notes are on the crystal's structure and ground state.", "At its size, the gap in r²SCAN+rVV10 is typically 20 to 40% too narrow, by our tests, and can be under half the real one."]}, "run_times": {"this_property": ["r²SCAN+rVV10 single point, 3 runs (14 atoms, 3×3×3 k-mesh, spin-polarised): 19 to 28 s each on 4 vCPUs (Intel Xeon), summing to 71 s.", "r²SCAN+rVV10 single point, 7 runs (28 atoms, spin-polarised): from 14 s to 32 s (both of those: 16 k-points) on 16 vCPUs (Intel Xeon), summing to 2.6 min.", "UppASD, classical Heisenberg Monte Carlo temperature scan with the model's ground state and spin waves (4 spins and 36 couplings per cell, supercells of some thousands of spins): 34 s on 16 vCPUs (AMD EPYC).", "Together these used 56 vCPU-minutes."]}}